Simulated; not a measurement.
{"formula": "NbTeSe2", "space_group": "P2/m", "property": "optical response and colour of a metal", "method": {"name": "r²SCAN+rVV10", "program": "dft", "known_error": "In our tests on 21 metals, its reflectance near 633 nm missed the measured one by 4 percentage points in the median, but by 19 to 28 in copper, TiN and AuAl₂, and in an earlier test by 38 in VN."}, "notes": ["The spectrum is that of independent particles, without local fields or spin–orbit coupling. The free electrons' damping isn't calculated, but taken as 0.1 eV. The transitions between bands are smeared by 0.1 eV, and their lifetimes, which would smooth peaks and dips, are left out.", "Local fields would change ε most for light polarised perpendicular to its layers.", "The lowest plasmon is taken as the first energy at which ε₁ rises through zero with an ε₂ under 2, or under 5 if that zero is sharp. The strongest peak of energy loss can lie far higher. Over 8 eV ε₁ often grazes zero, so the plasmon can be many eV wide, and another zero could have counted. Its energy hasn't been tested against measurement."], "structure": {"cell": {"a": 6.027, "b": 3.395, "c": 10.217, "beta": 100.44}, "sites": [["Nb", "1a", 0, 0, 0], ["Nb", "1e", 0.5, 0.5, 0], ["Te", "2m", 0.2278, 0, 0.5393], ["Se", "2m", 0.382, 0, 0.1667], ["Se", "2n", 0.1185, 0.5, 0.834]], "relaxed_in": "r²SCAN+rVV10", "starting_structure": "a calculated one from the Alexandria database"}, "values": {"unscreened_plasma_energy_of_free_electrons_eV": 3.8, "least_unscreened_plasma_energy_over_polarisations_eV": 1.43, "polarisation_of_plasmon_and_onset": "in the direction in which the crystal conducts best", "lowest_plasmon_eV": 19.59, "interband_onset_eV": null, "reflectance_percent": {"450 nm": 32, "550 nm": 44, "633 nm": 53, "650 nm": 55}, "permittivity_at_633_nm": {"ε1": -3.8, "ε2": 7.8}, "dip_in_reflectance": {"wavelength_nm": 410, "reflectance_percent": 29}, "interband_ε2": {"0.5 eV": 44, "0.75 eV": 37, "1 eV": 20, "1.25 eV": 16, "1.5 eV": 12, "2 eV": 7.2, "3 eV": 5.6, "5 eV": 7.7}, "plasmonic_quality_−ε1/ε2_at_633_nm": 0.49, "colour_CIELAB": {"L*": 73, "a*": 3, "b*": 15, "C*": 16}, "sunlight_absorbed_by_an_opaque_piece_percent": 47, "daylight_through_a_10_nm_film_percent": 51, "width_of_hyperbolic_range_eV": 0.32, "absorption_of_a_small_sphere_in_water_um2_per_um3": {"400 to 700 nm": 26, "700 to 1350 nm": 6.1}, "mean_interband_ε2_from_800_to_2500_nm": 24}, "ground_state": {"method": "r²SCAN+rVV10", "program": "dft", "energy_above_hull_meV_per_atom": 106, "magnetic_order": "none"}, "notes_on_the_results": {"notes": ["A reflectance is a flat surface's at normal incidence, and the colour is that of its mirror reflection in daylight. They and ε are means over polarisations. The film is free-standing, and the sunlight is AM1.5G. The sphere is far smaller than the wavelength, and a value for a range is a mean over photon energy. The dip is the lowest clear local minimum from 390 to 750 nm, and its place is only rough.", "The crystal is so anisotropic that the film is calculated from the whole tensor of ε, and not from its mean. The film's value is the daylight that passes through flat grains which are much wider than the wavelength, averaged over all their orientations, for unpolarised light that falls face on. A single crystal 10 nm thick would pass 42 to 59%, depending on its orientation. A film whose grains are far smaller than its thickness would pass 52%, by Bruggeman's effective medium. We haven't tested either model of the grains against a measured film, and grains of a size between them can give a value outside both.", "The free electrons' plasma energy is 3.80 eV (5.6 along b, 3.1 along a and 1.4 perpendicular to the ab plane). The plasmon is given for light polarised in the direction in which the crystal conducts best. That polarisation's ε₁ first rises through zero at 3.02 eV, but with an ε₂ of 3.7 that is too damped to count as a plasmon. With such a loss a zero counts only if its width is under a fifth of its energy, and this one's width is 1.59 eV. The lowest zero that is sharp, or has little loss, is the plasmon at 19.59 eV.", "Up to 8 eV, the mean ε₂ of the transitions between bands has a local peak of 8.1 at 4.5 eV. For light polarised in the direction in which the crystal conducts best, the ε₂ of the transitions between bands is already over 1 at 0.3 eV, the lowest energy that is looked at, so no onset is given. A clear window, in which it stays under 1 just above the plasmon, is looked for only where the plasmon lies under 5 eV.", "At 633 nm, by axis, ε is −11 + 5.4i along b, −4.2 + 11i along a and 3.5 + 7.0i perpendicular to the ab plane. Depending on the polarisation, the reflectance runs from 30 to 78%, a contrast of 48 points.", "Between 0.5 and 5 eV, a small sphere of it in water absorbs with its most prominent peak at 2.55 eV, where its cross-section for each volume is 39 μm² per μm³ and ε is −3.4 + 3.2i for the polarisation that absorbs most. By 5 eV that cross-section has risen further, to 49. The sphere's plasmon needs ε₁ near −3.5 and a small ε₂.", "From 2.26 eV to 2.58 eV the crystal is hyperbolic: ε₁ is negative for one polarisation and positive for another, and in both larger in size than ε₂. The loss matters least at 2.48 eV, where ε is −4.1 + 3.2i along b and 5.7 + 4.4i at 3° from c. Its lower end is set by the positive ε₁, and just beyond it ε is 4.3 + 4.5i at 5° from c. Its upper end is set by the negative ε₁, and just beyond it ε is −3.1 + 3.2i along b."]}, "run_times": {"this_property": ["r²SCAN+rVV10 single point with independent-particle optics (8 atoms, 294 k-points, 147-point k-mesh for the optics, 129 bands, k·p interpolation between the k-points): 33 s on 16 vCPUs (AMD EPYC)."]}}